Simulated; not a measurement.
{"formula": "C4H8Cd3N6O10S2", "space_group": "P2_1/c", "property": "effective masses", "method": {"name": "r²SCAN+rVV10 without spin–orbit coupling or phonons, as the bare bands' conductivity masses, averaged over each edge's carriers at 300 K", "program": "The DFT code and BoltzTraP2 26.3.1", "known_error": "We have no test on bands as narrow as its holes', whose masses depend strongly on the functional, and whose real carriers often hop as small polarons, while in our tests the electrons' masses of 12 semiconductors were 8% off HSE06's."}, "notes": ["A carrier's mass is the harmonic mean over directions.", "The distance to the next band is the least at one k-point, among the states within 0.1 eV of the edge.", "Coordinates of k are in the reciprocal axes of the conventional cell.", "The remaining notes are on the crystal's structure and ground state.", "The gap in r²SCAN+rVV10 is typically 20 to 30% too narrow, by our tests."], "caution": "Some of these results are doubtful; see the notes after them.", "values": {"electron_mass_mₑ": 0.63, "electron_masses_by_direction_mₑ": {"at 6° from c": 0.49, "along b": 0.72, "at 6° from the normal to the bc plane": 0.74}, "electron_density_of_states_mass_mₑ": 0.63, "effective_density_of_conduction_states_at_300_K_per_cm3": 1.3e+19, "conduction_bottom_at": "Γ", "distance_to_the_next_conduction_band_eV": 0.65, "hole_mass_mₑ": 15, "hole_masses_by_direction_mₑ": {"along b": 11, "along c": 11, "normal to the bc plane": 44}, "hole_density_of_states_mass_mₑ": 16, "effective_density_of_valence_states_at_300_K_per_cm3": 1.6e+21, "valence_top_at": "zone-boundary point k = (0.5, 0.5, −0.5)", "distance_to_the_next_valence_band_eV": 0.0}, "structure": {"cell": {"a": 9.725, "b": 6.344, "c": 12.956, "beta": 110.2}, "sites": [["Cd", "2a", 0, 0, 0], ["Cd", "4e", 0.3541, 0.2513, 0.6986], ["C", "4e", 0.1705, 0.2023, 0.8523], ["C", "4e", 0.3892, 0.2475, 0.9587], ["O", "4e", 0.0791, 0.693, 0.9371], ["O", "4e", 0.1615, 0.5597, 0.6758], ["O", "4e", 0.2505, 0.5891, 0.1572], ["O", "4e", 0.284, 0.7315, 0.339], ["O", "4e", 0.4189, 0.6196, 0.7298], ["N", "4e", 0.1686, 0.1826, 0.953], ["N", "4e", 0.3058, 0.2435, 0.8519], ["N", "4e", 0.31, 0.2113, 0.0219], ["H", "4e", 0.0749, 0.1841, 0.7793], ["H", "4e", 0.1327, 0.6202, 1.0055], ["H", "4e", 0.1513, 0.7169, 0.9008], ["H", "4e", 0.5062, 0.2257, 0.4909], ["S", "4e", 0.2766, 0.7198, 0.7272]], "relaxed_in": "r²SCAN+rVV10", "starting_structure": "a measured one from the Crystallography Open Database"}, "ground_state": {"method": "r²SCAN+rVV10", "program": "dft", "energy_above_hull_meV_per_atom": 163, "magnetic_order": "none"}, "notes_on_the_results": {"notes": ["Two bands meet at the valence top, to within 5 meV.", "HSE06 puts the valence top at zone-boundary point k = (0.5, 0, 0), so the holes' masses may differ from these."]}, "run_times": {"this_property": ["r²SCAN+rVV10 single point with band energies, 6 runs (66 atoms, 12 k-points): from 10 s (bands at 1 k-point) to 3.0 min (bands at 320 k-points) on 16 vCPUs (AMD EPYC), summing to 8.7 min.", "BoltzTraP2, band interpolation and Boltzmann transport (66 atoms, 18 bands, 407 irreducible k-points): 6 s on 4 vCPUs (AMD EPYC).", "Together these used 2.3 vCPU-hours."]}}